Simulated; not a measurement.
{"formula": "Ca2NiCu3Sb4", "space_group": "P-4m2", "property": "Bader charges", "method": {"name": "r²SCAN, with Bader's analysis of the density", "program": "our DFT code", "known_error": "In our tests on over 100 crystals, our DFT code's and VASP's mean charges of an element differed by 0.01 e in the median, and by about 0.3 e at most, in perchlorates, where our DFT code's match a calculation with all the electrons."}, "notes": ["Sites are numbered by element in the order of the structure's list, and are given only where an element's atoms differ by 0.05 e or more.", "A Bader charge is not an oxidation state: in a salt it's usually smaller, and in an alloy it also counts how the atoms share the space.", "Our own script averages the atoms' charges, and gives any maximum of the density on a bond between two like atoms of a non-metal or metalloid to those atoms.", "Electrons between the atoms, as in an electride, count as an atom's unless the density has a maximum there.", "The values leave out spin–orbit coupling."], "values": {"mean_charges_e": {"Ca": 1.44, "Ni": -0.29, "Cu": -0.2, "Sb": -0.5}, "charges_of_unlike_sites_e": {"Cu1": -0.12, "Cu2": -0.24, "Sb1": -0.31, "Sb2": -0.31, "Sb3": -0.68}, "mean_basin_volumes_Å3": {"Ca": 15.0, "Ni": 16.6, "Cu": 16.6, "Sb": 28.6}}, "structure": {"cell": {"a": 4.455, "c": 10.631}, "sites": [["Ca", "2g", 0, 0.5, 0.2275], ["Ni", "1a", 0, 0, 0], ["Cu", "1b", 0.5, 0.5, 0], ["Cu", "2g", 0, 0.5, 0.6374], ["Sb", "1c", 0.5, 0.5, 0.5], ["Sb", "1d", 0, 0, 0.5], ["Sb", "2g", 0, 0.5, 0.8744]], "relaxed_in": "r²SCAN", "starting_structure": "a calculated one from the Alexandria database"}, "ground_state": {"method": "r²SCAN", "program": "our DFT code", "energy_above_hull_meV_per_atom": 105, "magnetic_order": "none"}, "run_times": {"this_property": ["Our DFT code, r²SCAN single point with Bader charges (10 atoms, 432 k-points): 2.2 min on 4 vCPUs (Intel Xeon)."]}}